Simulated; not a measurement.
{"formula": "C8H5Mn2NO8", "space_group": "P-1", "property": "band gap and magnetic moments under pressure", "method": {"name": "r²SCAN+rVV10, from cells of slightly less and more volume with the shape and atoms relaxed, at 0 K", "program": "dft", "known_error": "In our tests of r²SCAN on nine mostly stiff crystals without moments, the gap's dE/d ln V was on average 1.0 eV from the measured one and its dE/dP 7 meV per GPa, though a soft crystal's error per GPa can be many times that, and those tests say nothing of a magnet's slopes."}, "notes": ["The remaining notes are on the crystal's structure and ground state.", "Without a U, the gap in r²SCAN+rVV10 of a compound with moments on an open d shell can be several times too narrow.", "r²SCAN+rVV10 can choose the wrong magnetic order, or give one to a crystal that really has none."], "structure": {"cell": {"a": 6.657, "b": 9.028, "c": 9.047, "alpha": 74.58, "beta": 72.44, "gamma": 70.27}, "sites": [["N", "2i", 0.1912, 0.1295, 0.4409], ["H", "2i", 0.2171, 0.5937, 0.0625], ["H", "2i", 0.3088, 0.9147, 0.7845], ["H", "2i", 0.3189, 0.758, 0.3709], ["H", "2i", 0.3557, 0.7834, 0.1133], ["H", "2i", 0.4141, 0.5933, 0.1813], ["Mn", "2i", 0.088, 0.3904, 0.3259], ["Mn", "2i", 0.2039, 0.362, 0.9322], ["C", "2i", 0.1663, 0.2347, 0.6642], ["C", "2i", 0.1997, 0.064, 0.1985], ["C", "2i", 0.2181, 0.0934, 0.5878], ["C", "2i", 0.2319, 0.011, 0.3641], ["C", "2i", 0.2891, 0.9369, 0.6651], ["C", "2i", 0.294, 0.8512, 0.4343], ["C", "2i", 0.3245, 0.8136, 0.5868], ["C", "2i", 0.393, 0.6416, 0.6643], ["O", "2i", 0.0537, 0.3665, 0.5994], ["O", "2i", 0.1239, 0.5236, 0.0894], ["O", "2i", 0.1445, 0.2156, 0.1549], ["O", "2i", 0.2223, 0.9651, 0.1188], ["O", "2i", 0.242, 0.2099, 0.7818], ["O", "2i", 0.2605, 0.5597, 0.6924], ["O", "2i", 0.422, 0.4119, 0.3031], ["O", "2i", 0.4483, 0.6761, 0.0896]], "relaxed_in": "r²SCAN+rVV10", "starting_structure": "a measured one from the Crystallography Open Database"}, "values": {"gap_slope_with_pressure_meV_per_GPa": -134, "gap_slope_with_log_volume_eV": 4.2, "least_direct_gap_slope_with_log_volume_eV": 4.21, "log_moment_slope_with_log_volume": 0.02, "hydrostatic_bulk_modulus_GPa": 31.4}, "ground_state": {"method": "r²SCAN+rVV10", "program": "dft", "energy_above_hull_meV_per_atom": 155, "band_gap_eV": 0.72, "magnetic_order": "antiferromagnetic"}, "notes_on_the_results": {"notes": ["With 2% less and more volume (steps of 0.02 in ln V), and the shape and atoms relaxed, in the same magnetic order, the pressure changes by +0.65 and −0.61 GPa, which is a bulk modulus of 31.4 GPa. Each 1% of volume changes a by 0.29%, b by 0.08% and c by 0.32%, and the angles too.", "The r²SCAN+rVV10 gap changes by −85 meV when squeezed and by +83 meV when stretched, so dE/d ln V is 4.20 eV and dE/dP is −133.6 meV per GPa.", "The gap stays direct, so the least direct gap has nearly the same slope.", "The integral of the spin density's size, which is 0.41 μB per atom, changes by −0.04% when squeezed and by +0.04% when stretched, so d ln m/d ln V is 0.02."]}, "run_times": {"this_property": ["r²SCAN+rVV10 relaxation in a fixed cell, 11 runs (96 atoms, 48 k-points, spin-polarised): from 1.9 min (5 steps) to 10 min (8 steps) on 16 vCPUs, summing to 57 min.", "r²SCAN+rVV10 single point with band energies, 3 runs (96 atoms, 48 k-points, bands at 29 k-points, spin-polarised): 1.9 to 2.5 min each on 16 vCPUs (Intel Xeon), summing to 6.8 min.", "Together these used 17 vCPU-hours."]}}